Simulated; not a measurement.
{"formula": "K6NbP4", "space_group": "P6_3mc", "property": "magnetic ground state among collinear orders", "method": {"name": "r²SCAN+rVV10", "program": "dft", "known_error": "On metals with no moment on V to Ni or in an f shell in our tests, it told rightly whether a magnet has a net moment or is an antiferromagnet in 4 of 7, gave moments to 7 of 18 that have no magnetic order, and made weak magnets' moments several times too large. Its competing phases and elements may have used any of our builds. Put on one zero, their energies agreed within 0.13 meV per atom in nine of ten, but about one magnetic run in fifty ended in another state."}, "notes": ["The moments are spins alone, and a site's is that within a sphere whose radius is about 0.4 of its atom's shortest bond.", "A label such as P1 counts that element's sites, in the structure's order.", "r²SCAN+rVV10 can give a metal moments that are too large, or that the real one lacks, and can choose the wrong order."], "caution": "Some of these results are doubtful; see the notes after them.", "structure": {"cell": {"a": 10.13, "c": 7.939}, "sites": [["K", "6c", 0.1444, 0.8556, 0], ["K", "6c", 0.4685, 0.5315, 0.3132], ["Nb", "2b", "1/3", "2/3", 0.7031], ["P", "2b", "1/3", "2/3", 0.0031], ["P", "6c", 0.2026, 0.7974, 0.6113]], "relaxed_in": "r²SCAN+rVV10", "starting_structure": "a calculated one from the Alexandria database"}, "values": {"magnetic_order": "ferromagnetic", "kind_of_order_is_decided_in_this_method": true, "net_moment_μB_per_formula_unit": 1.0, "magnetisation_T": 0.033, "site_moments_μB": {"Nb": -0.09, "P1": 0.15, "P2": 0.12}, "spin_polarisation_at_fermi_level_percent": -100, "whole_band_gap_of_the_insulating_spin_eV": 1.59, "list_of_orders": [{"order": "parallel spins", "energy_meV_per_magnetic_atom": 0}, {"order": "spins opposed in 1/3 of the P1–P1 pairs at 7.07 Å", "energy_meV_per_magnetic_atom": 7.4}, {"order": "no moments", "energy_meV_per_magnetic_atom": 65}]}, "ground_state": {"method": "r²SCAN+rVV10", "program": "dft", "energy_above_hull_meV_per_atom": 38}, "notes_on_the_results": {"notes": ["By their coarse meshes of k-points, the list's energies can be several meV off.", "The polarisation is averaged over about 0.1 eV, and is negative since it favours the minority spin.", "This is the lowest state found from nine collinear starts. The list's distances and energies, per Nb, are from rougher runs with fewer k-points, on the structure relaxed from parallel spins. With the full k-points, and relaxed only where that promised a gain, the best other state lies 7.4 meV per Nb higher. Most of the moment lies outside the spheres of the atoms that count as magnetic, so these energies aren't couplings between those atoms' spins.", "The ground state's Fermi level lies less than 0.1 eV below a gap of about 1.4 eV, with 2 holes between them for every 22 atoms. It is a half-metal, with its gap in the majority spin."]}}